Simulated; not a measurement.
{"formula": "Ba2NbWO6", "space_group": "Fm-3m", "property": "electronic permittivity and Born charges", "method": {"name": "HSE06 perturbation theory, with the ions held, on the structure from r²SCAN+U (U = 3 eV on W), in its magnetic order and averaged over that order's domains", "program": "dft", "known_error": "In our tests of HSE06 on 15 magnetic insulators, beside four in which it gave no value or didn't finish, the electronic permittivity was typically 6% from the measured one, and no crystal's mean error was much over 10%, except in two compounds of Eu, whose values were 20 and 51% too high, but no tested crystal had a moment on a 4d or 5d metal."}, "notes": ["The indices and the reflectance, at normal incidence, hold well below the gap and above the vibrations, and the polarisability is by Clausius and Mossotti's relation.", "Tensors have x along a and y in the plane of a and b, and a Born tensor is that of the atom at its site's listed position, with a row for each direction of the field.", "The structure's stability wasn't tested in HSE06.", "The values leave out spin–orbit coupling.", "The remaining notes are on the crystal's structure and ground state.", "The gap in r²SCAN+U may be too narrow, but a U on Mo or W can also open a gap in a crystal that is really a metal.", "The magnetic orders were compared without spin–orbit coupling, which is strong on W, and can change which is lowest.", "r²SCAN+U can choose the wrong magnetic order, or give one to a crystal that really has none."], "caution": "Some of these results are doubtful; see the notes after them.", "values": {"electronic_permittivity": 8.98, "refractive_index": 3.0, "principal_refractive_indices": [2.996, 2.996, 2.996], "birefringence": 0.0, "reflectance_below_the_gap": 0.25, "electronic_polarisability_Å3_per_formula_unit": 24.1, "electronic_permittivity_tensor": [[8.98, 0, 0], [0, 8.98, 0], [0, 0, 8.98]], "born_charges_e": [{"site": "Ba", "mean": 2.93}, {"site": "Nb", "mean": 9.24}, {"site": "W", "mean": 1.93}, {"site": "O", "mean": -2.84, "tensor": [[-5.12, 0, 0], [0, -1.7, 0], [0, 0, -1.7]]}]}, "structure": {"cell": {"a": 8.22}, "sites": [["Ba", "8c", 0.25, 0.25, 0.25], ["Nb", "4a", 0, 0, 0], ["W", "4b", 0.5, 0.5, 0.5], ["O", "24e", 0.2435, 0, 0]], "relaxed_in": "r²SCAN+U (U = 3 eV on W)", "starting_structure": "a calculated one from the Alexandria database"}, "ground_state": {"method": "r²SCAN+U", "program": "dft", "energy_above_hull_meV_per_atom": 30, "magnetic_order": "antiferromagnetic"}, "notes_on_the_results": {"notes": ["Where the gap without exact exchange is narrow or closed, as it is here, HSE06's electronic permittivity can be far off.", "The remaining notes are on the crystal's structure and ground state.", "The lowest calculated mixture of competing phases rests on the fitted energy of W, with which that metal's compounds are usually off by 0.1 eV for each of its atoms, and seldom by over 0.3. Alloys and other metal-rich compounds of W are left out in r²SCAN+U, and one of them might lower the mixture."]}, "run_times": {"this_property": ["HSE06 single point (20 atoms, 36 k-points, spin-polarised): 23 s on 16 vCPUs (AMD EPYC).", "HSE06 DFPT permittivity and Born charges with their ground state (20 atoms, 36 k-points, 384-point k-mesh for the field's response in a reduced basis, 2×2×2 k-mesh for the exact exchange in that response, spin-polarised): 61 min on 32 vCPUs (Intel Xeon).", "Together these used 33 vCPU-hours."]}}